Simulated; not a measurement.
{"formula": "Mg8Au", "space_group": "I4/mmm", "property": "plasma frequency and Fermi velocity", "method": {"name": "r²SCAN", "program": "The DFT code and BoltzTraP2 26.3.1", "known_error": "In our tests on 28 metals, its plasma frequencies missed the measured ones by 13% in the median and were mostly too high, most of all in the magnets Fe and FeSn, at 1.7 and 2.6 times the measured."}, "notes": ["BoltzTraP2 interpolated the bands from 828 irreducible k-points. The sums over the Fermi surface are at 300 K, without spin–orbit coupling. The plasma frequency is Drude's, unscreened. All electrons are taken to have one mean free path λ, which isn't calculated. Correlations that make electrons heavier are left out."], "values": {"plasma_frequency_eV": 6.67, "rms_fermi_velocity_1e5_m_per_s": 10.1, "resistivity_times_mean_free_path_1e-16_ohm_m2": 11.7, "lowest_plasma_frequency_eV": 6.31, "highest_plasma_frequency_eV": 7.34, "resistivity_times_mean_free_path_along_best_axis_1e-16_ohm_m2": 10.2, "resistivity_times_mean_free_path_along_worst_axis_1e-16_ohm_m2": 12.7}, "structure": {"cell": {"a": 9.669, "c": 4.02}, "sites": [["Mg", "8h", 0.343, 0.343, 0], ["Mg", "8i", 0.3295, 0, 0], ["Au", "2a", 0, 0, 0]], "relaxed_in": "r²SCAN", "starting_structure": "a calculated one from the Alexandria database"}, "ground_state": {"method": "r²SCAN", "program": "dft", "energy_above_hull_meV_per_atom": 66, "magnetic_order": "none"}, "notes_on_the_results": {"notes": ["The plasma frequency is 6.31 eV in the ab plane and 7.34 along c, with a root mean square of 6.67. On their own k-mesh, these sums have 0.35 states per eV and atom at the Fermi level.", "The resistivity times λ is 12.7 × 10⁻¹⁶ Ω m² in the ab plane and 10.2 along c, with a harmonic mean of 11.7."]}, "run_times": {"this_property": ["r²SCAN single point with band energies (9 atoms, 320 k-points, bands at 48 k-points): 14 s on 4 vCPUs (AMD EPYC).", "r²SCAN single point with band energies, 6 runs (9 atoms, 320 k-points): from 9 s (bands at 134 k-points) to 16 s (bands at 828 k-points) on 16 vCPUs (AMD EPYC), summing to 67 s.", "BoltzTraP2, band interpolation and Boltzmann transport, 4 runs (9 atoms, 8 bands): from 12 s (134 irreducible k-points) to 16 s (828 irreducible k-points) on 4 vCPUs (AMD EPYC), summing to 57 s.", "Together these used 23 vCPU-minutes."]}}